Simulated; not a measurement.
{"material": "amorphous SiO₂/largely crystalline HfO₂ with an oxide layer of 75% Gd and 25% Ge", "family": "dipole layers between amorphous silica and largely crystalline hafnia", "design": {"dopant": "Ge", "codopant": "Gd", "share": 75}, "added_cations_1e14_per_cm2": {"Gd": 5.44, "Ge": 1.81}, "method": "Learned potentials made this structure. NEP89 quenched the two films, and PET-MAD relaxed them, and then, with every mass set to 25 u, melted the middle of the stack at 5000 K, held it at 3200 K for 4.5 ps, cooled it to 1400 K in 9 ps and then to 100 K, and relaxed it. r²SCAN in VASP at 420 eV (PAW, Γ point, dipole correction) then relaxed it for up to 12 steps, towards 0.12 eV/Å. Atoms tagged 0 stayed where the potentials put them, and those tagged 2 moved as one body. A threshold shift is the vacuum step of a blank, which is the same stack with a layer of HfO₂, less this stack's. The learned potential is poor for open 4f shells, so it melted Y in place of Gd, and only the DFT relaxation tells the two apart. There Gd is trivalent, with its 4f electrons held in the core, so their levels are left out of the gap. Our DFT code has no PAW file of Eu, Gd or Yb with 4f in the core, so VASP calculated these cells. The undoped ones are our DFT code's.", "check_against_measurements": "This method missed its check: for six elements, differences between mean shifts were 0.32 V off, where 0.25 was allowed and predicting no change gives 0.44. That supports a large change's direction, and not its size. The other quantities are unchecked. Measured with Gd alone, in other stacks: about −0.35 V from a cap of unknown dose, though +0.11 V without the gate's silicon overlayer (Caraveo-Frescas et al., Applied Physics Letters, 2012). No measured shift was compared for Ge.", "limits": "There is no silicon channel, gate metal or fixed charge, and the layer was put at the interface by hand. The potentials have no explicit long-range electrostatics. PET-MAD's energies favour large dipoles more than r²SCAN's do, so it probably exaggerates differences between layers. The slab's free faces can set its gap. The melt's height is fixed by an assumed volume for each oxide, which the added thickness mostly repeats.", "note": "This is one small glass. Its step scatters from glass to glass by 0.6 to 1.2 V, depending on the layer, so only the mean of many is a prediction. A state's shares are of its weight inside VASP's PAW spheres, and another division would give other shares.", "zero_of_the_shifts": "The blank only adds HfO₂ to HfO₂, which should shift nothing, yet its vacuum step lies 0.26 ± 0.05 V from that of the stack with no layer, for an unknown cause. So the zero of these shifts is unsure by about that much, and those from the blank were mostly more negative than the measured ones.", "threshold_shift_of_all_cells_V": {"mean": -0.382, "standard_error": 0.074, "cells": 127, "mean_from_the_stack_with_no_layer": -0.122}, "r2SCAN": {"vacuum_step_hafnia_less_silica_eV": -0.513, "slab_gap_eV": 3.754, "highest_filled_state_shares": {"Si": 0.0, "O": 0.93, "Hf": 0.06, "Gd": 0.0, "Ge": 0.0}, "lowest_empty_state_shares": {"Si": 0.05, "O": 0.29, "Hf": 0.05, "Gd": 0.53, "Ge": 0.09}, "threshold_shift_V": -0.88, "largest_force_left_eV_per_angstrom": 0.487, "dopants": {"Gd": {"effective_coordination_number": 5.16, "oxygen_bond_angstrom": 2.287, "share_of_its_oxygens_on_Si": 0.59, "share_of_its_oxygens_on_Hf": 0.52}, "Ge": {"effective_coordination_number": 3.95, "oxygen_bond_angstrom": 1.754, "share_of_its_oxygens_on_Si": 0.43, "share_of_its_oxygens_on_Hf": 0.29}}, "Si_O_Si_bridges": 37, "oxygens_on_one_Si": 22, "O_O_bonds": 0}, "structure_from_the_learned_potentials": {"cell_angstrom": [10.5, 10.5, 29.0], "elements": "Si O O O O O O O O O Si Si O Si O O O O O Si O O Si Si Si O O Si O O O O O Si Si Si Si O O O Si O Si O O Si O Si O O O O O O O Si Si O O Si O Si Si O O Si O O O O O Si Hf Hf O Hf Hf O O O Hf O Hf O O O O O O O O O O O Hf Hf O O O O O O O O O O O Hf O O O Hf O Hf Hf O Hf O O Hf O Hf Hf O O Hf O O Hf O O Hf Hf O Hf O O O Hf O Hf O O Hf Gd O O O Gd O O O O Gd O Ge Ge Gd O O O Gd O Gd O", "tags": "010010000000111110100001100110100011110101010110101010110010011000011110111212122212222222211122112221121221121212111212122211122111212111121221111111111111111111111", "positions_angstrom": [[1.001, 0.464, 6.089], [0.743, 9.519, 10.145], [0.733, 9.462, 5.462], [10.414, 1.648, 5.747], [8.59, 6.337, 14.182], [9.079, 9.995, 8.426], [3.467, 5.588, 7.301], [7.79, 6.24, 5.101], [2.524, 7.428, 5.476], [0.857, 7.606, 7.414], [3.625, 1.691, 6.552], [9.263, 5.832, 5.683], [10.486, 3.916, 10.638], [7.298, 5.175, 14.238], [5.352, 0.676, 12.273], [3.545, 9.429, 13.35], [5.815, 9.984, 14.553], [1.061, 4.887, 7.65], [0.135, 4.983, 16.296], [0.24, 6.236, 8.043], [2.949, 3.075, 7.039], [9.174, 3.035, 7.78], [0.988, 7.881, 5.811], [4.609, 0.17, 13.59], [9.983, 9.408, 18.824], [4.939, 6.402, 5.152], [7.831, 2.153, 5.722], [9.854, 0.965, 13.484], [10.477, 6.292, 9.621], [4.55, 7.909, 7.233], [4.623, 1.841, 9.923], [6.599, 3.22, 7.78], [0.977, 0.293, 7.694], [2.572, 4.368, 7.913], [0.611, 2.448, 10.98], [0.096, 0.0, 9.046], [9.534, 5.177, 10.33], [7.244, 9.1, 10.302], [10.41, 6.859, 5.091], [5.482, 7.818, 11.972], [3.802, 6.824, 6.268], [7.686, 2.473, 10.061], [9.294, 2.764, 6.157], [8.168, 4.862, 9.474], [5.089, 1.95, 5.885], [5.716, 8.552, 10.577], [3.075, 4.121, 9.416], [7.906, 3.385, 8.757], [8.852, 9.377, 15.977], [3.947, 0.714, 7.786], [7.317, 4.11, 12.987], [9.305, 6.053, 7.308], [0.084, 1.464, 9.816], [6.349, 5.993, 7.262], [2.263, 2.475, 11.131], [3.685, 3.063, 10.506], [7.565, 9.588, 8.756], [6.233, 4.165, 5.326], [0.662, 10.146, 17.88], [6.339, 5.727, 5.656], [6.504, 0.295, 8.531], [4.945, 0.506, 9.033], [2.897, 1.803, 15.513], [2.498, 0.951, 5.641], [7.126, 8.416, 7.737], [6.422, 2.822, 6.193], [9.533, 4.225, 5.431], [8.892, 5.886, 11.639], [5.673, 7.159, 9.586], [4.798, 3.89, 11.38], [4.66, 9.632, 9.93], [5.906, 7.376, 7.968], [2.368, 7.988, 19.943], [2.081, 6.722, 16.681], [3.604, 4.622, 20.281], [8.757, 7.065, 23.48], [5.315, 0.662, 19.702], [1.753, 8.32, 21.896], [9.303, 7.944, 18.592], [1.756, 0.345, 22.091], [3.506, 9.732, 22.38], [5.256, 8.32, 21.898], [7.652, 0.309, 15.236], [0.009, 5.916, 23.904], [3.506, 3.109, 23.851], [8.756, 5.593, 22.094], [0.006, 8.355, 23.853], [5.254, 3.069, 21.895], [7.002, 3.108, 23.85], [7.005, 8.358, 23.856], [3.507, 0.668, 23.904], [10.457, 1.465, 20.491], [6.565, 7.747, 16.192], [8.727, 5.452, 18.031], [3.506, 4.48, 22.38], [0.006, 9.73, 22.382], [4.083, 7.222, 19.237], [6.563, 2.105, 19.238], [0.007, 3.107, 23.849], [7.005, 0.668, 23.909], [1.756, 3.07, 21.895], [7.132, 4.899, 20.302], [9.068, 2.882, 18.56], [3.507, 5.918, 23.907], [2.131, 5.016, 17.874], [8.755, 8.32, 21.898], [5.258, 0.344, 22.09], [3.337, 3.496, 18.482], [10.31, 5.161, 20.091], [5.255, 5.594, 22.091], [0.603, 7.911, 15.851], [7.006, 9.73, 22.384], [3.638, 2.456, 16.779], [1.758, 7.065, 23.478], [0.395, 9.929, 15.82], [5.326, 9.982, 18.135], [8.49, 1.468, 19.982], [8.755, 0.344, 22.095], [8.219, 0.861, 13.212], [5.257, 1.815, 23.478], [3.208, 9.784, 20.166], [8.756, 1.816, 23.48], [5.256, 7.065, 23.48], [7.004, 5.919, 23.904], [5.186, 4.511, 18.188], [5.424, 8.094, 17.797], [7.1, 1.768, 16.236], [0.007, 0.668, 23.905], [1.757, 1.817, 23.478], [1.375, 2.64, 18.562], [0.408, 9.399, 20.197], [5.291, 5.631, 19.813], [7.005, 4.481, 22.38], [1.41, 7.56, 18.394], [0.007, 4.481, 22.379], [3.856, 7.673, 16.439], [6.996, 10.384, 20.445], [8.835, 0.01, 18.738], [8.582, 6.317, 19.79], [1.759, 5.595, 22.088], [0.069, 4.222, 18.312], [3.502, 8.359, 23.85], [8.755, 3.069, 21.896], [1.585, 0.915, 19.662], [8.763, 7.098, 16.43], [1.767, 2.842, 14.916], [9.764, 1.162, 15.104], [7.351, 4.787, 15.753], [6.793, 2.168, 11.944], [5.992, 6.037, 13.743], [0.188, 4.623, 13.489], [0.004, 1.975, 12.411], [0.237, 10.085, 13.475], [5.032, 7.86, 14.505], [2.452, 5.67, 14.966], [9.958, 6.146, 13.059], [1.189, 4.471, 14.936], [1.555, 9.089, 12.105], [0.614, 7.322, 12.668], [2.107, 0.411, 15.749], [3.984, 1.472, 14.331], [7.166, 3.5, 17.54], [6.673, 7.103, 19.079], [6.155, 5.63, 11.58], [3.527, 1.778, 19.663]]}, "structure_after_r2SCAN": {"cell_angstrom": [10.5, 10.5, 29.0], "elements": "Si O O O O O O O O O Si Si O Si O O O O O Si O O Si Si Si O O Si O O O O O Si Si Si Si O O O Si O Si O O Si O Si O O O O O O O Si Si O O Si O Si Si O O Si O O O O O Si Hf Hf O Hf Hf O O O Hf O Hf O O O O O O O O O O O Hf Hf O O O O O O O O O O O Hf O O O Hf O Hf Hf O Hf O O Hf O Hf Hf O O Hf O O Hf O O Hf Hf O Hf O O O Hf O Hf O O Hf Gd O O O Gd O O O O Gd O Ge Ge Gd O O O Gd O Gd O", "tags": "010010000000111110100001100110100011110101010110101010110010011000011110111212122212222222211122112221121221121212111212122211122111212111121221111111111111111111111", "positions_angstrom": [[1.001, 0.464, 6.089], [0.706, 9.522, 10.137], [0.733, 9.462, 5.462], [10.414, 1.648, 5.747], [8.367, 6.363, 14.149], [9.079, 9.995, 8.426], [3.467, 5.588, 7.301], [7.79, 6.24, 5.101], [2.524, 7.428, 5.476], [0.857, 7.606, 7.414], [3.625, 1.691, 6.552], [9.263, 5.832, 5.683], [10.419, 3.916, 10.661], [7.093, 5.192, 14.246], [5.139, 0.762, 12.289], [3.408, 9.422, 13.351], [5.676, 10.009, 14.513], [1.061, 4.887, 7.65], [-0.334, 4.731, 16.282], [0.24, 6.236, 8.043], [2.949, 3.075, 7.039], [9.174, 3.035, 7.78], [0.988, 7.881, 5.811], [4.436, 0.193, 13.601], [9.613, 9.357, 18.8], [4.939, 6.402, 5.152], [7.831, 2.153, 5.722], [9.703, 0.945, 13.481], [10.453, 6.285, 9.621], [4.55, 7.909, 7.233], [4.592, 1.853, 9.912], [6.599, 3.22, 7.78], [0.977, 0.293, 7.694], [2.572, 4.368, 7.913], [0.541, 2.444, 10.993], [0.084, 0.013, 9.042], [9.482, 5.184, 10.328], [7.226, 9.102, 10.299], [10.41, 6.859, 5.091], [5.43, 7.851, 11.961], [3.802, 6.824, 6.268], [7.676, 2.478, 10.058], [9.294, 2.764, 6.157], [8.15, 4.872, 9.424], [5.089, 1.95, 5.885], [5.691, 8.57, 10.571], [3.039, 4.107, 9.419], [7.906, 3.385, 8.757], [8.618, 9.362, 15.99], [3.947, 0.714, 7.786], [7.191, 4.111, 13.027], [9.305, 6.053, 7.308], [0.056, 1.478, 9.792], [6.349, 5.993, 7.262], [2.198, 2.475, 11.141], [3.627, 3.049, 10.525], [7.565, 9.588, 8.756], [6.233, 4.165, 5.326], [0.29, 10.124, 17.876], [6.339, 5.727, 5.656], [6.504, 0.295, 8.531], [4.94, 0.518, 9.032], [2.623, 1.758, 15.525], [2.498, 0.951, 5.641], [7.126, 8.416, 7.737], [6.422, 2.822, 6.193], [9.533, 4.225, 5.431], [8.761, 5.887, 11.601], [5.651, 7.175, 9.577], [4.735, 3.876, 11.393], [4.652, 9.65, 9.917], [5.906, 7.376, 7.968], [1.97, 7.953, 19.905], [1.844, 6.702, 16.681], [3.183, 4.608, 20.253], [8.332, 6.993, 23.43], [4.895, 0.632, 19.704], [1.328, 8.247, 21.845], [8.944, 7.88, 18.619], [1.331, 0.272, 22.04], [3.081, 9.659, 22.329], [4.83, 8.247, 21.847], [7.487, 0.324, 15.222], [-0.416, 5.843, 23.853], [3.081, 3.036, 23.8], [8.331, 5.52, 22.044], [-0.419, 8.283, 23.802], [4.829, 2.996, 21.844], [6.577, 3.035, 23.8], [6.58, 8.285, 23.805], [3.082, 0.596, 23.854], [10.025, 1.376, 20.465], [6.298, 7.789, 16.233], [8.358, 5.398, 18.062], [3.081, 4.408, 22.329], [-0.419, 9.658, 22.332], [3.695, 7.212, 19.19], [6.158, 2.038, 19.211], [-0.418, 3.034, 23.798], [6.58, 0.596, 23.858], [1.331, 2.998, 21.844], [6.708, 4.851, 20.266], [8.668, 2.824, 18.595], [3.082, 5.845, 23.856], [1.711, 4.998, 17.862], [8.33, 8.247, 21.847], [4.833, 0.272, 22.04], [2.918, 3.477, 18.49], [9.907, 5.106, 20.095], [4.83, 5.522, 22.041], [0.394, 7.866, 15.806], [6.58, 9.658, 22.334], [3.297, 2.476, 16.791], [1.332, 6.992, 23.427], [0.147, 9.867, 15.836], [4.896, 9.953, 18.141], [8.077, 1.392, 19.967], [8.33, 0.271, 22.045], [8.072, 0.84, 13.186], [4.832, 1.743, 23.428], [2.806, 9.74, 20.149], [8.331, 1.743, 23.429], [4.83, 6.993, 23.43], [6.579, 5.846, 23.854], [4.76, 4.499, 18.193], [5.105, 8.084, 17.812], [6.853, 1.782, 16.171], [-0.418, 0.595, 23.854], [1.332, 1.744, 23.427], [0.979, 2.604, 18.579], [0.032, 9.348, 20.172], [4.875, 5.618, 19.801], [6.579, 4.409, 22.329], [1.05, 7.572, 18.333], [-0.418, 4.408, 22.328], [3.614, 7.611, 16.419], [6.569, 10.321, 20.408], [8.44, -0.063, 18.732], [8.181, 6.258, 19.812], [1.334, 5.522, 22.037], [-0.338, 4.151, 18.314], [3.077, 8.286, 23.799], [8.33, 2.997, 21.845], [1.192, 0.89, 19.695], [8.454, 7.033, 16.456], [1.501, 2.753, 14.846], [9.566, 1.139, 15.102], [7.066, 4.892, 15.782], [6.681, 2.191, 11.932], [5.797, 6.033, 13.697], [-0.091, 4.557, 13.5], [-0.099, 1.912, 12.388], [0.051, 10.044, 13.504], [4.846, 7.863, 14.509], [2.072, 5.576, 15.046], [9.775, 6.12, 13.075], [0.84, 4.347, 14.997], [1.424, 9.067, 12.145], [0.459, 7.269, 12.67], [1.854, 0.36, 15.793], [3.754, 1.429, 14.39], [6.783, 3.497, 17.547], [6.299, 7.064, 19.095], [6.104, 5.64, 11.542], [3.127, 1.756, 19.647]]}, "run_times": ["melt and quench of 2 cells with the learned potential PET-MAD, 64 runs (165 atoms): 3,140 to 6,475 s each on 4 vCPUs (AMD EPYC, Intel Xeon).", "r²SCAN relaxation in VASP, 128 runs (165 atoms): 1,196 to 7,557 s each on 16 vCPUs (AMD EPYC, Intel Xeon).", "HSE06 single point in VASP, 4 runs (165 atoms): 1,632 to 2,377 s each on 16 vCPUs (AMD EPYC)."]}